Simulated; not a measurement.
{"formula": "TlFeIrO6", "space_group": "P312", "property": "band gap", "method": {"name": "HSE06, without phonons or spin–orbit coupling", "program": "dft", "known_error": "In our tests on 44 magnetic insulators of 3d metals, HSE06 missed the measured gap, mostly an edge of absorption, by 0.7 eV on average, and was usually too wide."}, "notes": ["Whether the gap is direct is judged in the zone of the magnetic cell, which is 4 times as large as the crystal's primitive cell and folds its bands.", "Spin–orbit coupling, which is left out, may narrow this gap.", "In our tests on 202 insulators with thallium, it took 0.15 eV off the gap in the median, and up to 1.0.", "HSE06 with spin–orbit coupling isn't set up here for magnets.", "An atomic sphere holds only a third to three quarters of a 4d or 5d ion's spin.", "The remaining notes are on the crystal's structure and ground state.", "The ground state's band edges weren't searched for again with spin–orbit coupling, so its gap with that may be too wide. The ground state's two gaps alone don't show whether spin–orbit coupling has inverted the bands.", "The magnetic orders were compared without spin–orbit coupling, which is strong on Ir, and can change which is lowest.", "r²SCAN+U can choose the wrong magnetic order, or give one to a crystal that really has none."], "caution": "Some of these results are doubtful; see the notes after them.", "structure": {"cell": {"a": 5.178, "c": 4.669}, "sites": [["Tl", "1a", 0, 0, 0], ["Fe", "1d", "1/3", "2/3", 0.5], ["Ir", "1f", "2/3", "1/3", 0.5], ["O", "6l", 0.3701, 0.0095, 0.7258]], "relaxed_in": "r²SCAN+U (U = 2.5 eV on Fe)", "starting_structure": "a calculated one from the Alexandria database"}, "values": {"band_gap_eV": 1.01, "gap_type": "indirect", "least_direct_gap_eV": 1.1, "band_gap_with_spin_orbit_eV": null, "sizes_of_the_largest_moments_within_atomic_spheres_μB": {"Fe": 3.99, "Ir": 1.14, "O": 0.25}}, "ground_state": {"method": "r²SCAN+U", "program": "dft", "energy_above_hull_meV_per_atom": 64, "band_gap_eV": 0.17, "band_gap_with_spin_orbit_eV": 0.1, "magnetic_order": "antiferromagnetic"}, "notes_on_the_results": {"notes": ["HSE06 can hold up moments and open a false gap in a compound of a 4d or 5d metal that is really a metal, as many ruthenates and molybdates are.", "The remaining notes are on the crystal's structure and ground state.", "In its magnetic order, a distortion shifts atoms by up to 0.02 Å, which is averaged out in the structure that is given."]}, "run_times": {"this_property": ["HSE06 single point with band energies, 3 runs (36 atoms, 18 k-points, spin-polarised): from 3.1 min (bands at 6 k-points) to 4.0 min (bands at 11 k-points) on 16 vCPUs (AMD EPYC), summing to 10 min."]}}